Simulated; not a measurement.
{"series": "CH3CH(CH3)N* → CH3C(CH3)N* + H*, on the clean faces of conductors", "what_changes": "the face", "about": "These values are gathered from the members' own records, and the series may have further members that aren't given here. A pair of members is compared in the methods that have both. The methods disagree on it if two put it in opposite orders, each by more than any stated margin, and it's otherwise too close to tell if one is within that margin. Signs are counted likewise. A percentage is null where the mean size is within the margin. Agreement between methods doesn't show that they're right.", "quantities": [{"quantity": "the reaction's energy, in eV", "methods_and_checks": ["Plane-wave PAW DFT. rev-vdW-DF2 made the structures and vibrations, from starts that learned potentials proposed, and r²SCAN+rVV10, optB88-vdW and RPBE are single points on those structures. optB88-vdW is close kin to rev-vdW-DF2, so their agreement shows little, and RPBE has no dispersion, so it binds large fragments too weakly. A star marks what is adsorbed. Each fragment is alone in its cell on a clean face, where a film that grows is crowded and rough. Energies are electronic, with no zero-point energy unless they say so. Against 9 binding energies of H, O and small molecules on Ru, Rh and Ir, derived from measurements, the mean absolute error was 0.33 eV (29% of the mean size) in rev-vdW-DF2, 0.49 (43%) in r²SCAN+rVV10, 0.33 (29%) in optB88-vdW and 0.29 (25%) in RPBE. In rev-vdW-DF2, all of them were too strong. RPBE's error is mostly that of NH₃ and two alkanes, which it binds too weakly or not at all. In rev-vdW-DF2, 7 differences between them of over 0.2 eV (0.61 on average) were 25% off, and 100% had the right sign. So rev-vdW-DF2 missed our pass mark (0.2 eV and 25%, with differences under 50% off and 85% right in sign). Trends between faces are barely tested. No measured case had a halogen, a precursor or a large ligand, or was on Mo or a compound."], "members": [{"member": "CoSi₂(111)", "rev-vdW-DF2": -0.53, "r²SCAN+rVV10": -0.72, "optB88-vdW": -0.49, "RPBE": -0.58}, {"member": "Cu(111)", "rev-vdW-DF2": -0.02, "r²SCAN+rVV10": -0.13, "optB88-vdW": 0.02, "RPBE": -0.04}, {"member": "Ni(111)", "rev-vdW-DF2": -0.07, "r²SCAN+rVV10": -0.18, "optB88-vdW": -0.01, "RPBE": 0.09}, {"member": "NiAl(100)", "rev-vdW-DF2": -0.41, "r²SCAN+rVV10": -0.47, "optB88-vdW": -0.42, "RPBE": -0.45}, {"member": "NiAl(110)", "rev-vdW-DF2": 0.27, "r²SCAN+rVV10": 0.15, "optB88-vdW": 0.37, "RPBE": 0.43}, {"member": "NiSi(010)", "rev-vdW-DF2": 0.19, "r²SCAN+rVV10": 0.14, "optB88-vdW": 0.19, "RPBE": 0.1}, {"member": "NiSi(111)", "rev-vdW-DF2": -0.09, "r²SCAN+rVV10": -0.19, "optB88-vdW": -0.07, "RPBE": 0.03}, {"member": "NiSi₂(111)", "rev-vdW-DF2": -0.27, "r²SCAN+rVV10": -0.57, "optB88-vdW": -0.27, "RPBE": -0.58}, {"member": "Ni₂Al₃(10-11)", "rev-vdW-DF2": 0.11, "r²SCAN+rVV10": 0.1, "optB88-vdW": 0.08, "RPBE": 0.19}, {"member": "η₂-CuAl(001)", "rev-vdW-DF2": -0.22, "r²SCAN+rVV10": -0.03, "optB88-vdW": -0.31, "RPBE": -0.44}, {"member": "θ-CuAl₂(001)", "rev-vdW-DF2": 0.84, "r²SCAN+rVV10": 0.99, "optB88-vdW": 0.78, "RPBE": 0.93}, {"member": "θ-CuAl₂(101)", "rev-vdW-DF2": 0.49, "r²SCAN+rVV10": 0.26, "optB88-vdW": 0.54, "RPBE": 0.33}], "agreement": {"margin": 0.05, "all methods but RPBE": {"on_each_member's_sign": {"agree": 9, "disagree": 0, "too_close_to_tell": 3}, "on_each_pair's_order": {"agree": 56, "disagree": 4, "too_close_to_tell": 6}}, "all methods": {"on_each_member's_sign": {"agree": 8, "disagree": 1, "too_close_to_tell": 3}, "on_each_pair's_order": {"agree": 51, "disagree": 7, "too_close_to_tell": 8}}, "r²SCAN+rVV10 against rev-vdW-DF2": {"on_each_member's_sign": {"agree": 10, "disagree": 0, "too_close_to_tell": 2}, "on_each_pair's_order": {"agree": 56, "disagree": 4, "too_close_to_tell": 6}, "mean_difference": -0.0783, "mean_absolute_difference_as_percent_of_the_mean_size": 46.2, "mean_absolute_difference_in_changes_between_members_as_percent_of_their_mean_size": 35.7}, "optB88-vdW against rev-vdW-DF2": {"on_each_member's_sign": {"agree": 10, "disagree": 0, "too_close_to_tell": 2}, "on_each_pair's_order": {"agree": 63, "disagree": 0, "too_close_to_tell": 3}, "mean_difference": 0.01, "mean_absolute_difference_as_percent_of_the_mean_size": 14.2, "mean_absolute_difference_in_changes_between_members_as_percent_of_their_mean_size": 13.9}, "RPBE against rev-vdW-DF2": {"on_each_member's_sign": {"agree": 9, "disagree": 1, "too_close_to_tell": 2}, "on_each_pair's_order": {"agree": 56, "disagree": 4, "too_close_to_tell": 6}, "mean_difference": -0.0233, "mean_absolute_difference_as_percent_of_the_mean_size": 42.7, "mean_absolute_difference_in_changes_between_members_as_percent_of_their_mean_size": 40.0}}}, {"quantity": "the barrier, as the rise from the reactants to the highest of them, the top and the products, in eV", "methods_and_checks": ["Plane-wave PAW DFT. rev-vdW-DF2 made the structures and vibrations, from starts that learned potentials proposed, and r²SCAN+rVV10, optB88-vdW and RPBE are single points on those structures. optB88-vdW is close kin to rev-vdW-DF2, so their agreement shows little, and RPBE has no dispersion, so it binds large fragments too weakly. A star marks what is adsorbed. Each fragment is alone in its cell on a clean face, where a film that grows is crowded and rough. Energies are electronic, with no zero-point energy unless they say so. Against 15 barriers of small molecules on Ru, Rh, Ir and NiAl, derived from measurements (three are those of functionals that match molecular beams, one of them RPBE), the mean absolute error was 0.41 eV (46% of the mean size) in rev-vdW-DF2, 0.50 (55%) in r²SCAN+rVV10, 0.35 (39%) in optB88-vdW and 0.16 (18%) in RPBE. On average rev-vdW-DF2 put the 7 from the gas 0.56 eV (77%) too low, the 5 splittings on the surface 0.29 eV (31%) too low and the 3 recombinations 0.28 eV (22%) too high. In rev-vdW-DF2, 29 differences between them of over 0.2 eV (0.87 on average) were 58% off, and 86% had the right sign. So rev-vdW-DF2 missed our pass mark (0.2 eV and 25%, with differences under 50% off and 85% right in sign). RPBE met it. Trends between faces are barely tested. No measured case had a halogen, a precursor or a large ligand, or was on Mo or a silicide."], "members": [{"member": "CoSi₂(111)", "rev-vdW-DF2": 0.48, "r²SCAN+rVV10": 0.43, "optB88-vdW": 0.52, "RPBE": 0.59}, {"member": "Cu(111)", "rev-vdW-DF2": 0.96, "r²SCAN+rVV10": 0.88, "optB88-vdW": 1.03, "RPBE": 1.14}, {"member": "Ni(111)", "rev-vdW-DF2": 0.75, "r²SCAN+rVV10": 0.64, "optB88-vdW": 0.84, "RPBE": 0.95}, {"member": "NiAl(100)", "rev-vdW-DF2": 0.17, "r²SCAN+rVV10": 0.13, "optB88-vdW": 0.2, "RPBE": 0.31}, {"member": "NiAl(110)", "rev-vdW-DF2": 0.84, "r²SCAN+rVV10": 0.79, "optB88-vdW": 0.92, "RPBE": 1.0}, {"member": "NiSi(010)", "rev-vdW-DF2": 1.03, "r²SCAN+rVV10": 1.08, "optB88-vdW": 1.03, "RPBE": 1.08}, {"member": "NiSi(111)", "rev-vdW-DF2": 0.49, "r²SCAN+rVV10": 0.45, "optB88-vdW": 0.55, "RPBE": 0.56}, {"member": "NiSi₂(111)", "rev-vdW-DF2": 0.57, "r²SCAN+rVV10": 0.45, "optB88-vdW": 0.59, "RPBE": 0.43}, {"member": "Ni₂Al₃(10-11)", "rev-vdW-DF2": 0.64, "r²SCAN+rVV10": 0.74, "optB88-vdW": 0.63, "RPBE": 0.56}, {"member": "η₂-CuAl(001)", "rev-vdW-DF2": 0.11, "r²SCAN+rVV10": 0.31, "optB88-vdW": 0.06, "RPBE": 0.11}, {"member": "θ-CuAl₂(001)", "rev-vdW-DF2": 1.02, "r²SCAN+rVV10": 1.01, "optB88-vdW": 1.02, "RPBE": 1.08}, {"member": "θ-CuAl₂(101)", "rev-vdW-DF2": 1.33, "r²SCAN+rVV10": 1.41, "optB88-vdW": 1.39, "RPBE": 1.45}], "agreement": {"margin": 0.05, "all methods but RPBE": {"on_each_member's_sign": {"agree": 12, "disagree": 0}, "on_each_pair's_order": {"agree": 56, "disagree": 2, "too_close_to_tell": 8}}, "all methods": {"on_each_member's_sign": {"agree": 12, "disagree": 0}, "on_each_pair's_order": {"agree": 53, "disagree": 6, "too_close_to_tell": 7}}, "r²SCAN+rVV10 against rev-vdW-DF2": {"on_each_member's_sign": {"agree": 12, "disagree": 0}, "on_each_pair's_order": {"agree": 59, "disagree": 2, "too_close_to_tell": 5}, "mean_difference": -0.00583, "mean_absolute_difference_as_percent_of_the_mean_size": 11.1, "mean_absolute_difference_in_changes_between_members_as_percent_of_their_mean_size": 25.3}, "optB88-vdW against rev-vdW-DF2": {"on_each_member's_sign": {"agree": 12, "disagree": 0}, "on_each_pair's_order": {"agree": 60, "disagree": 0, "too_close_to_tell": 6}, "mean_difference": 0.0325, "mean_absolute_difference_as_percent_of_the_mean_size": 6.1, "mean_absolute_difference_in_changes_between_members_as_percent_of_their_mean_size": 11.6}, "RPBE against rev-vdW-DF2": {"on_each_member's_sign": {"agree": 12, "disagree": 0}, "on_each_pair's_order": {"agree": 57, "disagree": 4, "too_close_to_tell": 5}, "mean_difference": 0.0725, "mean_absolute_difference_as_percent_of_the_mean_size": 15.6, "mean_absolute_difference_in_changes_between_members_as_percent_of_their_mean_size": 27.9}}}]}